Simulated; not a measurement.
{"material": "amorphous NbTbO₄ on GaN", "family": "amorphous insulators on GaN and silicon carbide", "design": {"channel": "GaN", "host": "Nb", "guest": "Tb", "share": 0.5, "nitrogen": 0}, "what": "one cell of amorphous NbTbO₄", "formula": "Nb16Tb16O64", "method": "Quenched from the melt with the learned potential PET-MAD, which also gave the vibrations, and relaxed with its cell in r²SCAN (our DFT code). The gap with vibrations is from one snapshot, so its difference from the gap at rest is noisy. A gap is at Γ. It passes over one filled level for every 20 anions, and up to as many empty ones that are spread over fewer than ten atoms. The number of empty levels that are passed over is 1 in r²SCAN, 0 in HSE06, and in dielectric-dependent PBE0 0 at rest and 2 in the snapshot. So those four gaps may not all end on the same level. With no empty level passed over in each, and the same filled ones, the gaps would be 3.69, 4.74, 5.38 and 5.17 eV. Our DFT code is version 0.2.0, and VASP is version 6.6.1, in our patched build r10. PET-MAD gives forces in two ways, as the gradient of its energy and by a quicker direct prediction, which needn't agree with it. This cell was quenched with the gradient, and the glasses in the method's own check against measurements with the direct forces. The optical permittivity is from r²SCAN in VASP.", "check_against_measurements": {"summary": "Barriers for holes were compared with 18 photoemission values from three groups, mostly of simple oxides on GaN. A change of insulator within one group's values was 0.63 eV off, against 1.03 eV for predicting no change, but among the metal oxides alone it was hardly better than predicting no change. Barriers for electrons failed the same check (1.6 eV off, no better than no change), and oxynitrides, the interface's own dipole and the other properties are unchecked.", "properties": {"barrier for holes": {"bar": "missed, with an error in a change of 0.63 eV, where 0.5 was allowed and predicting no change gives 1.03", "least_change_taken_as_resolved": "0.65 eV"}}, "failed": {"barrier for electrons": "an error in a change of 1.63 eV, against a bar of 0.50 and 1.60 for predicting no change"}}, "known_limit": "Against 12 measured cases on GaN and SiC, ten of this method's conduction edges were within about 0.8 eV, as often high as low. MgO's was about 3 eV too low, and that of an oxide of Al and Ti 1.5 eV too high. So a change in the barrier for electrons between insulators was no better than predicting none. Where our DFT code holds a lanthanide's 4f shell in the core, it uses pslibrary's PAW files with an added f projector. That projector was set by agreement with VASP, so a repeat in VASP isn't wholly independent.", "caveats": ["The learned potential treated Tb as Y. DFT has Tb with its 4f shell in the core, so the edges leave out any 4f levels.", "By our own rule, a cell is partly crystallised if its cations' strongest Bragg peak is over half a perfect crystal's. Glassy ones have 0.15 to 0.4 of it, and some lie between.", "The hybrid's gaps of these glasses can miss those of real films by about 2 eV either way. Silica's is 9.9 eV against a measured 8.9 (Afanas'ev and Stesmans, 2000), and MgO's barriers on GaN are 2.3 eV for holes and 0.1 for electrons, against a measured 1.2 and 2.8 (Supardan and colleagues, 2019)."], "quench_ps": 14.4, "partly_crystallised": false, "density_g_cm3": 6.252, "optical_permittivity_zz": 4.243, "gap_ev": {"r2scan": 3.906, "hse06": 4.739, "dielectric_dependent_pbe0": 5.377, "dielectric_dependent_pbe0_with_vibrations": 5.454}, "cations": {"Nb": {"anions_around": 5.938, "median_bond_angstrom": 1.968}, "Tb": {"anions_around": 6.938, "median_bond_angstrom": 2.329}}, "largest_force_left_ev_angstrom": 0.052, "structure_from_learned_potential": {"lattice_angstrom": [[11.054, 0.0, 0.0], [0.0, 11.054, 0.0], [0.0, 0.0, 11.054]], "sites_fractional": [["Tb", 0.3314, 0.4524, 0.0784], ["Nb", 0.8805, 0.7906, 0.829], ["O", 0.1079, 0.4749, 0.4368], ["Nb", 0.3364, 0.6592, 0.3472], ["O", 0.4028, 0.9623, 0.5788], ["O", 0.3351, 0.7546, 0.6941], ["O", 0.7654, 0.7344, 0.9402], ["Nb", 0.0799, 0.5412, 0.9351], ["O", 0.1314, 0.4271, 0.0792], ["Tb", 0.0644, 0.5539, 0.2373], ["O", 0.3968, 0.7834, 0.4526], ["O", 0.2546, 0.5525, 0.9048], ["Nb", 0.527, 0.7302, 0.1668], ["O", 0.6483, 0.384, 0.2804], ["O", 0.1565, 0.6916, 0.368], ["O", 0.1754, 0.9254, 0.1269], ["O", 0.4509, 0.6103, 0.0649], ["O", 0.9574, 0.6461, 0.5127], ["O", 0.9485, 0.7482, 0.2729], ["O", 0.2734, 0.5011, 0.2709], ["Nb", 0.8092, 0.1176, 0.1713], ["O", 0.786, 0.1305, 0.6325], ["Tb", 0.6212, 0.9721, 0.903], ["O", 0.0263, 0.6846, 0.8547], ["Tb", 0.3981, 0.7245, 0.8998], ["O", 0.8088, 0.6901, 0.7122], ["Tb", 0.3436, 0.4644, 0.7305], ["O", 0.8077, 0.2017, 0.3372], ["O", 0.4817, 0.5777, 0.8065], ["O", 0.2384, 0.8565, 0.8886], ["Nb", 0.1158, 0.6155, 0.5446], ["Tb", 0.0605, 0.3063, 0.6711], ["Tb", 0.2127, 0.9254, 0.691], ["Tb", 0.6708, 0.5704, 0.8217], ["O", 0.4607, 0.088, 0.9646], ["O", 0.5418, 0.836, 0.7821], ["O", 0.3472, 0.7542, 0.2131], ["Tb", 0.5479, 0.4816, 0.4767], ["O", 0.6214, 0.8829, 0.5188], ["O", 0.9248, 0.3439, 0.5362], ["O", 0.8782, 0.8802, 0.4986], ["Nb", 0.6645, 0.28, 0.6806], ["Nb", 0.4572, 0.9578, 0.402], ["Tb", 0.1654, 0.0914, 0.2323], ["O", 0.6328, 0.1776, 0.8187], ["O", 0.5441, 0.869, 0.2788], ["O", 0.4486, 0.3002, 0.1498], ["Nb", 0.3182, 0.165, 0.9217], ["O", 0.9578, 0.8613, 0.9987], ["O", 0.1256, 0.7988, 0.5591], ["O", 0.5182, 0.3691, 0.6662], ["O", 0.3729, 0.3258, 0.8994], ["O", 0.8036, 0.9739, 0.2721], ["Tb", 0.7646, 0.4869, 0.1319], ["Tb", 0.7593, 0.7127, 0.5205], ["O", 0.7611, 0.0078, 0.0435], ["O", 0.9556, 0.1776, 0.8372], ["O", 0.2415, 0.3202, 0.59], ["O", 0.535, 0.8293, 0.0275], ["O", 0.9788, 0.1298, 0.1506], ["O", 0.3353, 0.0286, 0.3227], ["Nb", 0.0186, 0.8301, 0.4114], ["Tb", 0.7475, 0.0361, 0.4557], ["Tb", 0.5984, 0.2667, 0.9957], ["Tb", 0.817, 0.8266, 0.136], ["O", 0.6497, 0.4528, 0.978], ["O", 0.7553, 0.4012, 0.7399], ["O", 0.7436, 0.5233, 0.4538], ["O", 0.6926, 0.6743, 0.1779], ["O", 0.047, 0.3952, 0.8539], ["O", 0.792, 0.9389, 0.7916], ["O", 0.1404, 0.5226, 0.6808], ["O", 0.0426, 0.105, 0.621], ["O", 0.6687, 0.3021, 0.5026], ["O", 0.9356, 0.5357, 0.0427], ["Nb", 0.8196, 0.3687, 0.4138], ["Nb", 0.5436, 0.253, 0.2853], ["Nb", 0.2556, 0.3742, 0.4271], ["O", 0.6263, 0.1575, 0.1668], ["O", 0.3336, 0.541, 0.5093], ["O", 0.5765, 0.6544, 0.5899], ["O", 0.1854, 0.2635, 0.3295], ["O", 0.1387, 0.6708, 0.0771], ["O", 0.4273, 0.3311, 0.398], ["O", 0.0748, 0.9728, 0.364], ["Nb", 0.9214, 0.0597, 0.7265], ["Nb", 0.4845, 0.8013, 0.6244], ["O", 0.8049, 0.2762, 0.071], ["Nb", 0.1239, 0.827, 0.0121], ["O", 0.0137, 0.9122, 0.7638], ["Tb", 0.0025, 0.2759, 0.0147], ["O", 0.9019, 0.4365, 0.2779], ["O", 0.4997, 0.6037, 0.3177], ["O", 0.5601, 0.103, 0.3948], ["O", 0.2514, 0.1069, 0.7835], ["O", 0.1969, 0.178, 0.0391]]}, "structure_after_r2scan": {"lattice_angstrom": [[11.161, 0.13, -0.165], [0.13, 11.025, 0.212], [-0.165, 0.212, 10.917]], "sites_fractional": [["Tb", 0.3379, 0.4594, 0.0847], ["Nb", 0.8608, 0.758, 0.8439], ["O", 0.1124, 0.4805, 0.4367], ["Nb", 0.3317, 0.6695, 0.3492], ["O", 0.4007, 0.9647, 0.5762], ["O", 0.3314, 0.7631, 0.6935], ["O", 0.7551, 0.6743, 0.9402], ["Nb", 0.0964, 0.5327, 0.9141], ["O", 0.1406, 0.4358, 0.0755], ["Tb", 0.0673, 0.5618, 0.2313], ["O", 0.3972, 0.7851, 0.4559], ["O", 0.267, 0.5594, 0.9068], ["Nb", 0.5333, 0.7297, 0.1801], ["O", 0.6509, 0.3938, 0.2764], ["O", 0.1555, 0.7009, 0.3702], ["O", 0.131, 0.9349, 0.1059], ["O", 0.4561, 0.6175, 0.0737], ["O", 0.9554, 0.6454, 0.5168], ["O", 0.9429, 0.7518, 0.2777], ["O", 0.2727, 0.5109, 0.2724], ["Nb", 0.8113, 0.1289, 0.1696], ["O", 0.7872, 0.1195, 0.6477], ["Tb", 0.6181, 0.9802, 0.9008], ["O", 0.0172, 0.676, 0.8414], ["Tb", 0.404, 0.7359, 0.9082], ["O", 0.7979, 0.6806, 0.7054], ["Tb", 0.3485, 0.4744, 0.7291], ["O", 0.8008, 0.2079, 0.336], ["O", 0.4773, 0.6009, 0.795], ["O", 0.242, 0.8615, 0.8913], ["Nb", 0.1128, 0.6169, 0.5452], ["Tb", 0.0772, 0.2718, 0.6707], ["Tb", 0.2073, 0.9292, 0.6928], ["Tb", 0.6616, 0.5467, 0.7896], ["O", 0.4458, 0.0846, 0.9573], ["O", 0.5368, 0.8463, 0.7845], ["O", 0.3474, 0.764, 0.2111], ["Tb", 0.5517, 0.4796, 0.4774], ["O", 0.6184, 0.8848, 0.5275], ["O", 0.9354, 0.3289, 0.526], ["O", 0.876, 0.8805, 0.5031], ["Nb", 0.6806, 0.2728, 0.6825], ["Nb", 0.4602, 0.9603, 0.408], ["Tb", 0.1672, 0.0925, 0.2266], ["O", 0.6255, 0.1745, 0.8178], ["O", 0.5518, 0.8647, 0.2899], ["O", 0.45, 0.3015, 0.1534], ["Nb", 0.3083, 0.1738, 0.915], ["O", 0.9269, 0.8218, 0.0063], ["O", 0.118, 0.8015, 0.5628], ["O", 0.5467, 0.3937, 0.6799], ["O", 0.3774, 0.3287, 0.8978], ["O", 0.8071, 0.9826, 0.2784], ["Tb", 0.7643, 0.4969, 0.1002], ["Tb", 0.7558, 0.7141, 0.5108], ["O", 0.7653, 0.0203, 0.0417], ["O", 0.9572, 0.1701, 0.8421], ["O", 0.2496, 0.3237, 0.591], ["O", 0.5586, 0.8336, 0.0379], ["O", 0.9778, 0.1486, 0.1574], ["O", 0.3399, 0.0254, 0.3126], ["Nb", 0.0126, 0.8382, 0.4122], ["Tb", 0.7468, 0.0412, 0.463], ["Tb", 0.5846, 0.2667, 0.9926], ["Tb", 0.7989, 0.8363, 0.1496], ["O", 0.629, 0.4504, 0.9657], ["O", 0.7822, 0.3767, 0.7472], ["O", 0.7484, 0.5172, 0.463], ["O", 0.6961, 0.6695, 0.1952], ["O", 0.0882, 0.3757, 0.8441], ["O", 0.7928, 0.9191, 0.8012], ["O", 0.15, 0.5411, 0.6948], ["O", 0.0353, 0.0736, 0.6299], ["O", 0.6711, 0.2949, 0.5033], ["O", 0.9393, 0.4973, 0.0013], ["Nb", 0.8255, 0.3731, 0.4057], ["Nb", 0.5548, 0.2582, 0.289], ["Nb", 0.2621, 0.3769, 0.425], ["O", 0.6264, 0.1598, 0.1692], ["O", 0.3392, 0.5413, 0.5118], ["O", 0.5802, 0.652, 0.5882], ["O", 0.1914, 0.2649, 0.3324], ["O", 0.1281, 0.6749, 0.0603], ["O", 0.4318, 0.3342, 0.3972], ["O", 0.0729, 0.9792, 0.3628], ["Nb", 0.9222, 0.0423, 0.7486], ["Nb", 0.4828, 0.793, 0.6308], ["O", 0.7956, 0.2832, 0.0646], ["Nb", 0.1023, 0.8326, 0.9883], ["O", 0.0265, 0.9095, 0.8137], ["Tb", 0.995, 0.2922, 0.0089], ["O", 0.9018, 0.4474, 0.2689], ["O", 0.4964, 0.6093, 0.3239], ["O", 0.5602, 0.1041, 0.3976], ["O", 0.2313, 0.1276, 0.7727], ["O", 0.1973, 0.1851, 0.037]]}, "run_times": ["r²SCAN and HSE06 on the channel's crystal in our DFT code (4 atoms): 11 s on 16 vCPUs (Intel Xeon).", "melt and quench of the insulator on the channel with PET-MAD, 10 runs (279 atoms): 774 to 1,708 s each on 16 vCPUs (AMD EPYC).", "r²SCAN relaxation of the stack in our DFT code, 10 runs (369 atoms): 522 to 1,020 s each on 16 vCPUs (Intel Xeon).", "melt, quench and vibrations of the glass with PET-MAD, on its energy's gradient, 6 runs (96 atoms): 2,737 to 3,184 s each on 4 vCPUs (AMD EPYC).", "r²SCAN relaxation of the glass in our DFT code, 6 runs (96 atoms): 169 to 529 s each on 16 vCPUs (AMD EPYC, Intel Xeon).", "levels of the glass in our DFT code, once with HSE06 and twice with dielectric-dependent PBE0, 6 runs (96 atoms): 212 to 301 s each on 16 vCPUs (AMD EPYC)."]}